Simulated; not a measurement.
{"formula": "SrAl2Te2Se2", "space_group": "Cccm", "property": "electronic permittivity and Born charges", "method": {"name": "HSE06 perturbation theory, with the ions held, on the structure from r²SCAN+rVV10", "program": "dft", "known_error": "In our tests of HSE06 on 19 crystals without moments, the electronic permittivity was typically 2% from the measured one, and at worst 35% too low."}, "notes": ["The indices and the reflectance, at normal incidence, hold well below the gap and above the vibrations, and the polarisability is by Clausius and Mossotti's relation. A single permittivity is a mean over directions, and the single index and the reflectance follow from the mean electronic permittivity. The principal indices are listed lowest first, and the birefringence is their spread.", "Tensors have x along a and y in the plane of a and b, and a Born tensor is that of the atom at its site's listed position, with a row for each direction of the field.", "The structure's stability wasn't tested in HSE06.", "The values leave out spin–orbit coupling.", "The remaining notes are on the crystal's structure and ground state.", "The gap in r²SCAN+rVV10 is typically 20 to 30% too narrow, by our tests."], "caution": "Some of these results are doubtful; see the notes after them.", "values": {"electronic_permittivity": 5.63, "refractive_index": 2.37, "principal_refractive_indices": [2.2, 2.402, 2.504], "birefringence": 0.304, "reflectance_below_the_gap": 0.166, "electronic_polarisability_Å3_per_formula_unit": 30.5, "electronic_permittivity_tensor": [[6.27, 0, 0], [0, 5.77, 0], [0, 0, 4.84]], "born_charges_e": [{"site": "Sr", "mean": 2.6, "tensor": [[1.95, 0, 0], [0, 2.79, 0], [0, 0, 3.05]]}, {"site": "Al", "mean": 2.44, "tensor": [[3.34, -0.25, 0], [0.02, 2.27, 0], [0, 0, 1.7]]}, {"site": "Te", "mean": -1.72, "tensor": [[-1.88, 0.27, 0], [0.24, -1.98, 0], [0, 0, -1.31]]}, {"site": "Se", "mean": -2.02, "tensor": [[-2.44, -0.36, 0], [-0.34, -1.69, 0], [0, 0, -1.92]]}]}, "structure": {"cell": {"a": 6.496, "b": 11.502, "c": 11.281}, "sites": [["Sr", "4a", 0, 0, 0.25], ["Al", "8l", 0.0169, 0.2553, 0], ["Te", "8l", 0.2449, 0.9217, 0], ["Se", "8k", 0.25, 0.25, 0.1651]], "relaxed_in": "r²SCAN+rVV10", "starting_structure": "a calculated one, made by putting other elements into a structure from the Materials Project or the Crystallography Open Database and relaxing it with the learned potential PET-OMat"}, "ground_state": {"method": "r²SCAN+rVV10", "program": "dft", "energy_above_hull_meV_per_atom": 27, "magnetic_order": "none"}, "notes_on_the_results": {"notes": ["Those differ slightly, which adds to the error of any difference between the runs, and can by itself fail a check.", "The field's k-mesh was a little too coarse. So HSE06's response is corrected by two thirds of the change that r²SCAN shows from that mesh to a converged one, since HSE06's electronic permittivity changed by about that share in our tests. Uncorrected, the mean electronic permittivity is 5.51."]}, "run_times": {"this_property": ["HSE06 single point (14 atoms, 16 k-points): 44 s on 16 vCPUs (Intel Xeon).", "HSE06 DFPT permittivity and Born charges with their ground state (14 atoms, 16 k-points): 19 min on 32 vCPUs (Intel Xeon).", "r²SCAN DFPT permittivity and Born charges with their ground state (14 atoms, 16 k-points): 85 s on 16 vCPUs (AMD EPYC).", "r²SCAN DFPT permittivity and Born charges with their ground state (14 atoms, 48 k-points, further k-points of its own for the field's response): 41 s on 16 vCPUs (AMD EPYC).", "Together these used 11 vCPU-hours."]}}